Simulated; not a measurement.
{"formula": "Sr2ZnTeO6", "space_group": "C2/m", "property": "effective masses", "method": {"name": "r²SCAN without spin–orbit coupling or phonons, as the bare bands' conductivity masses, averaged over each edge's carriers at 300 K", "program": "The DFT code and BoltzTraP2 26.3.1", "known_error": "In our tests against HSE06 with spin–orbit coupling, r²SCAN's mean masses were 8% off for the electrons of 12 semiconductors and 13% off for the holes of nine, which were mostly too light."}, "notes": ["A carrier's mass is the harmonic mean over directions.", "The distance to the next band is the least at one k-point, among the states within 0.1 eV of the edge.", "The remaining notes are on the crystal's structure and ground state.", "The gap of an oxide of Zn, Cd, In or tetravalent Sn in r²SCAN is often half the real one."], "structure": {"cell": {"a": 9.71, "b": 5.612, "c": 5.671, "beta": 125.55}, "sites": [["Sr", "4i", 0.2501, 0, 0.7473], ["Zn", "2a", 0, 0, 0], ["Te", "2d", 0, 0.5, 0.5], ["O", "4i", 0.2598, 0, 0.2032], ["O", "8j", 0.03, 0.2588, 0.292]], "relaxed_in": "r²SCAN", "starting_structure": "a calculated one from the Open Quantum Materials Database"}, "values": {"electron_mass_mₑ": 0.37, "electron_masses_by_direction_mₑ": {"along b": 0.34, "at 20° from the normal to the bc plane": 0.38, "at 20° from c": 0.39}, "electron_density_of_states_mass_mₑ": 0.36, "effective_density_of_conduction_states_at_300_K_per_cm3": 5.5e+18, "conduction_bottom_at": "Γ", "distance_to_the_next_conduction_band_eV": 3.98, "hole_mass_mₑ": 1.9, "hole_masses_by_direction_mₑ": {"along b": 1.2, "at 3° from c": 2.3, "at 3° from the normal to the bc plane": 3.4}, "hole_density_of_states_mass_mₑ": 5.0, "effective_density_of_valence_states_at_300_K_per_cm3": 2.8e+20, "valence_top_at": "Γ", "distance_to_the_next_valence_band_eV": 0.03}, "ground_state": {"method": "r²SCAN", "program": "dft", "energy_above_hull_meV_per_atom": 6, "magnetic_order": "none"}, "run_times": {"this_property": ["r²SCAN single point with band energies (10 atoms, 4×4×4 k-mesh, bands at 121 k-points): 8 s on 4 vCPUs (AMD EPYC).", "r²SCAN single point with band energies, 4 runs (10 atoms, 4×4×4 k-mesh): from 5 s (bands at 293 k-points) to 18 s (bands at 255 k-points) on 16 vCPUs, summing to 34 s.", "BoltzTraP2, band interpolation and Boltzmann transport (10 atoms, 5 bands, 633 irreducible k-points): 10 s on 4 vCPUs (AMD EPYC).", "Together these used 10 vCPU-minutes."]}}